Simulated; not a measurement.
{"formula": "CaAuIn3", "space_group": "I4mm", "property": "Bader charges", "method": {"name": "r²SCAN, with Bader's analysis of the density", "program": "our DFT code", "known_error": "In our tests on over 100 crystals, our DFT code's and VASP's mean charges of an element differed by 0.01 e in the median, and by about 0.3 e at most, in perchlorates, where our DFT code's match a calculation with all the electrons."}, "notes": ["Sites are numbered by element in the order of the structure's list, and are given only where an element's atoms differ by 0.05 e or more.", "A Bader charge is not an oxidation state: in a salt it's usually smaller, and in an alloy it also counts how the atoms share the space.", "Our own script averages the atoms' charges, and gives any maximum of the density on a bond between two like atoms of a non-metal or metalloid to those atoms.", "Electrons between the atoms, as in an electride, count as an atom's unless the density has a maximum there.", "The values leave out spin–orbit coupling."], "structure": {"cell": {"a": 4.426, "c": 12.874}, "sites": [["Ca", "2a", 0, 0, 0], ["Au", "2a", 0, 0, 0.4161], ["In", "2a", 0, 0, 0.6231], ["In", "4b", 0, 0.5, 0.2779]], "relaxed_in": "r²SCAN", "starting_structure": "a calculated one from the Alexandria database"}, "values": {"mean_charges_e": {"Ca": 1.45, "Au": -1.31, "In": -0.05}, "charges_of_unlike_sites_e": {"In1": -0.3, "In2": 0.08}, "mean_basin_volumes_Å3": {"Ca": 16.0, "Au": 30.6, "In": 26.5}}, "ground_state": {"method": "r²SCAN", "program": "our DFT code", "energy_above_hull_meV_per_atom": 28, "magnetic_order": "none"}, "run_times": {"this_property": ["Our DFT code, r²SCAN single point with Bader charges (5 atoms, 800 k-points): 19 s on 4 vCPUs (AMD EPYC)."]}}